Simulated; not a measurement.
{"formula": "NiPt", "space_group": "I4_1/amd", "property": "band gap", "method": {"name": "HSE06, without phonons or spin–orbit coupling", "program": "dft", "known_error": "In our tests HSE06 closed several narrow gaps, of up to 0.3 eV, and an optical one of 0.75 eV. A zero can also be false where the real crystal has a lower symmetry."}, "notes": ["The remaining notes are on the crystal's structure and ground state.", "r²SCAN can give a metal moments that are too large, or that the real one lacks, and can choose the wrong order."], "caution": "The crystal's structure or ground state is in some doubt; see the notes after the results.", "structure": {"origin_choice": 2, "cell": {"a": 3.712, "c": 7.631}, "sites": [["Ni", "4a", 0, 0.75, 0.125], ["Pt", "4b", 0, 0.25, 0.375]], "relaxed_in": "r²SCAN", "starting_structure": "a calculated one from the Alexandria database"}, "values": {"band_gap_eV": 0.0}, "measured": ["Measured on Pt0.5Ni0.5 (alloy, disordered fcc, Fm-3m): band gap 0 eV (a metal, no gap)."], "ground_state": {"method": "r²SCAN", "program": "dft", "energy_above_hull_meV_per_atom": 39, "band_gap_eV": 0.0, "band_gap_with_spin_orbit_eV": 0.0, "magnetic_order": "ferromagnetic"}, "notes_on_the_results": {"notes": ["Neither spin has a gap at the Fermi level in HSE06.", "The remaining notes are on the crystal's structure and ground state.", "The crystal lies 39 meV per atom above another structure of this formula, one from the Materials Project in space group P4/mmm."]}, "run_times": {"this_property": ["HSE06 single point with band energies (4 atoms, 432 k-points, bands at 8 k-points, spin-polarised): 2.4 min on 16 vCPUs (AMD EPYC).", "HSE06 single point (4 atoms, 432 k-points, spin-polarised): 45 s on 16 vCPUs (AMD EPYC).", "Together these used 50 vCPU-minutes."]}}